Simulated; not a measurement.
{"formula": "C16H15NO", "space_group": "P1", "property": "band gap", "method": {"name": "HSE06, without phonons or spin–orbit coupling, but for the values that name the coupling", "program": "dft", "known_error": "In our tests on crystals of molecules or rare-gas atoms, HSE06's gap was 2 to 4.6 eV narrower than our G₀W₀'s and 3.8 narrower than one measured band gap, though 0.3 above one edge of absorption."}, "notes": ["Coordinates of k are in the reciprocal axes of the conventional cell."], "caution": "The crystal's structure or ground state is in some doubt; see the notes after the results.", "structure": {"cell": {"a": 4.391, "b": 11.469, "c": 12.099, "alpha": 100.86, "beta": 94.56, "gamma": 97.52}, "sites": [["C", "1a", 0, 0, 0], ["C", "1a", 0.0132, 0.3144, 0.9514], ["C", "1a", 0.0258, 0.4962, 0.8786], ["C", "1a", 0.0645, 0.8063, 0.0394], ["C", "1a", 0.1829, 0.2675, 0.8659], ["C", "1a", 0.1942, 0.4491, 0.7925], ["C", "1a", 0.2223, 0.0548, 0.0893], ["C", "1a", 0.2725, 0.3344, 0.7862], ["C", "1a", 0.2887, 0.8607, 0.1288], ["C", "1a", 0.3067, 0.485, 0.4018], ["C", "1a", 0.3252, 0.3629, 0.3791], ["C", "1a", 0.3668, 0.9847, 0.1533], ["C", "1a", 0.3632, 0.9443, 0.7392], ["C", "1a", 0.3739, 0.8763, 0.62], ["C", "1a", 0.4302, 0.7474, 0.6182], ["C", "1a", 0.4595, 0.7433, 0.4153], ["C", "1a", 0.488, 0.5602, 0.4943], ["C", "1a", 0.5229, 0.3155, 0.4482], ["C", "1a", 0.5958, 0.9359, 0.5517], ["C", "1a", 0.6345, 0.8681, 0.4465], ["C", "1a", 0.6851, 0.5129, 0.5646], ["C", "1a", 0.7004, 0.3908, 0.5411], ["C", "1a", 0.699, 0.4199, 0.1431], ["C", "1a", 0.7608, 0.0509, 0.5875], ["C", "1a", 0.7513, 0.4864, 0.0478], ["C", "1a", 0.8332, 0.9153, 0.3767], ["C", "1a", 0.8883, 0.6178, 0.0932], ["C", "1a", 0.9204, 0.8759, 0.9746], ["C", "1a", 0.9335, 0.4288, 0.9581], ["C", "1a", 0.9601, 0.098, 0.5177], ["C", "1a", 0.9412, 0.6201, 0.892], ["C", "1a", 0.9944, 0.031, 0.4123], ["H", "1a", 0.0907, 0.1872, 0.5458], ["H", "1a", 0.0888, 0.6749, 0.847], ["H", "1a", 0.1511, 0.0671, 0.3582], ["H", "1a", 0.1492, 0.5222, 0.3491], ["H", "1a", 0.143, 0.8665, 0.5732], ["H", "1a", 0.182, 0.3046, 0.3075], ["H", "1a", 0.2502, 0.1794, 0.8632], ["H", "1a", 0.2038, 0.8936, 0.7834], ["H", "1a", 0.2695, 0.5031, 0.7323], ["H", "1a", 0.2847, 0.1517, 0.1089], ["H", "1a", 0.2184, 0.7448, 0.3842], ["H", "1a", 0.2857, 0.0302, 0.7365], ["H", "1a", 0.4107, 0.2991, 0.7208], ["H", "1a", 0.4032, 0.8054, 0.1771], ["H", "1a", 0.5456, 0.0263, 0.2215], ["H", "1a", 0.5418, 0.2207, 0.4302], ["H", "1a", 0.5607, 0.6892, 0.3478], ["H", "1a", 0.5905, 0.9607, 0.7878], ["H", "1a", 0.5244, 0.4913, 1.0043], ["H", "1a", 0.5621, 0.3319, 0.1106], ["H", "1a", 0.5766, 0.4701, 0.2061], ["H", "1a", 0.7364, 0.1041, 0.6696], ["H", "1a", 0.7018, 0.6166, 0.856], ["H", "1a", 0.7438, 0.8333, 0.9058], ["H", "1a", 0.8288, 0.5721, 0.6352], ["H", "1a", 0.8579, 0.3548, 0.5948], ["H", "1a", 0.8669, 0.861, 0.2961], ["H", "1a", 0.9178, 0.4073, 0.1855], ["H", "1a", 0.8837, 0.0537, 0.9503], ["H", "1a", 0.9441, 0.262, 1.0134], ["O", "1a", 0.4272, 0.7035, 0.7034], ["O", "1a", 0.9006, 0.6643, 0.1938], ["N", "1a", 0.4723, 0.6851, 0.5142], ["N", "1a", 0.9819, 0.6794, 0.0126]], "relaxed_in": "r²SCAN+rVV10", "starting_structure": "a measured one from the Crystallography Open Database"}, "values": {"band_gap_eV": 4.65, "gap_type": "indirect", "valence_top_at": "zone-boundary point k = (0.5, 0, −0.5)", "conduction_bottom_at": "zone-boundary point k = (0, 0, 0.5)", "least_direct_gap_eV": 4.7, "least_direct_gap_at": "zone-boundary point k = (0, 0, 0.5)", "band_gap_with_spin_orbit_eV": 4.65}, "ground_state": {"method": "r²SCAN+rVV10", "program": "dft", "energy_above_hull_meV_per_atom": 152, "band_gap_eV": 3.84, "magnetic_order": "none"}, "notes_on_the_results": {"notes": ["Spin–orbit coupling doesn't change the gap in r²SCAN on this structure, and so is taken not to change HSE06's.", "The remaining notes are on the crystal's structure and ground state.", "Its volume ends 7% smaller and its cell's a ends 6% shorter than in the measured structure from which it began. The calculation leaves out thermal and zero-point expansion."]}, "run_times": {"this_property": ["HSE06 single point with band energies (66 atoms, 12 k-points, bands at 4 k-points): 32 s on 32 vCPUs (Intel Xeon).", "r²SCAN single point, 2 runs (66 atoms): 10 s (20 k-points) and 31 s (81 k-points) on 16 vCPUs (AMD EPYC).", "r²SCAN single point with band energies, 2 runs (66 atoms, 20 k-points): 34 s (bands at 45 k-points) and 73 s (bands at 105 k-points) on 16 vCPUs.", "r²SCAN+SOC single point with band energies (66 atoms, 20 k-points, with a search for the band edges over many further k-points): 1.9 min on 16 vCPUs (AMD EPYC).", "Together these used 87 vCPU-minutes.", "Of these, the runs added for a study of the band edges with spin–orbit coupling (methods run: r²SCAN, r²SCAN+SOC) used 70 vCPU-minutes.", "A calculation may also rest on runs that weren't added for it."]}}